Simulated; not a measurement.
{"formula": "La4Ag3Ga2", "space_group": "P-3m1", "property": "plasma frequency and Fermi velocity", "method": {"name": "r²SCAN", "program": "The DFT code and BoltzTraP2 26.3.1", "known_error": "In our tests on 28 metals, its plasma frequencies missed the measured ones by 13% in the median and were mostly too high, most of all in the magnets Fe and FeSn, at 1.7 and 2.6 times the measured."}, "notes": ["BoltzTraP2 interpolated the bands from 767 irreducible k-points. The sums over the Fermi surface are at 300 K, without spin–orbit coupling. The plasma frequency is Drude's, unscreened. All electrons are taken to have one mean free path λ, which isn't calculated. Correlations that make electrons heavier are left out."], "structure": {"cell": {"a": 5.177, "c": 10.089}, "sites": [["La", "2c", 0, 0, 0.3407], ["La", "2d", "1/3", "2/3", 0.1167], ["Ag", "1a", 0, 0, 0], ["Ag", "2d", "1/3", "2/3", 0.5104], ["Ga", "2d", "1/3", "2/3", 0.7841]], "relaxed_in": "r²SCAN", "starting_structure": "a calculated one from the Alexandria database"}, "values": {"plasma_frequency_eV": 2.54, "rms_fermi_velocity_1e5_m_per_s": 2.5, "resistivity_times_mean_free_path_1e-16_ohm_m2": 21.1, "lowest_plasma_frequency_eV": 2.31, "highest_plasma_frequency_eV": 2.65, "resistivity_times_mean_free_path_along_best_axis_1e-16_ohm_m2": 19.1, "resistivity_times_mean_free_path_along_worst_axis_1e-16_ohm_m2": 26.4}, "ground_state": {"method": "r²SCAN", "program": "dft", "energy_above_hull_meV_per_atom": 112, "magnetic_order": "none"}, "notes_on_the_results": {"notes": ["The plasma frequency is 2.65 eV in the ab plane and 2.31 along c, with a root mean square of 2.54. On their own k-mesh, these sums have 1.02 states per eV and atom at the Fermi level.", "The resistivity times λ is 19.1 × 10⁻¹⁶ Ω m² in the ab plane and 26.4 along c, with a harmonic mean of 21.1."]}, "run_times": {"this_property": ["r²SCAN single point with band energies (9 atoms, 243 k-points, bands at 50 k-points): 26 s on 4 vCPUs (Intel Xeon).", "r²SCAN single point with band energies, 6 runs (9 atoms, 243 k-points): from 10 s (bands at 119 k-points) to 52 s (bands at 767 k-points) on 16 vCPUs, summing to 2.4 min.", "BoltzTraP2, band interpolation and Boltzmann transport, 4 runs (9 atoms, 6 bands): from 3 s (50 irreducible k-points) to 6 s (767 irreducible k-points) on 4 vCPUs (AMD EPYC), summing to 16 s.", "Together these used 42 vCPU-minutes."]}}